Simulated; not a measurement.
{"series": "on several surfaces: first BCl₃ binds at X–H and loses Cl as HCl; and in this step NH₃ replaces the grafted group's Cl with NH₂, releasing HCl", "what_changes": "the surface", "about": "These values are gathered from the members' own records, and the series may have further members that aren't given here. A pair of members is compared in the methods that have both. The methods disagree on it if two put it in opposite orders, each by more than any stated margin, and it's otherwise too close to tell if one is within that margin. Signs are counted likewise. A percentage is null where the mean size is within the margin. Agreement between methods doesn't show that they're right.", "quantities": [{"quantity": "the barrier from the lowest earlier minimum on the surface to the saddle, in eV"}, {"quantity": "the largest rise on the whole way from the reactants to the products, any desorption included, in eV", "methods_and_checks": ["Plane-wave PAW DFT on slabs in the DFT code, with no zero-point terms. A learned potential proposed the structures, r²SCAN+rVV10 converged them, and any other method is a single point on those. This sort of step missed our check against measurements. Against 4 measured apparent activation energies, of silanes with silica's OH and of water with Al–CH₃, with zero-point terms added, r²SCAN+rVV10 was off by 0.27 eV on average (31% of their mean size), and too low in 2. On the same structures the error was 0.26 eV (30%) in HSE06-D3(BJ), 0.28 eV (33%) in rev-vdW-DF2, 0.48 eV (56%) in RPBE. Of 5 differences over 0.3 eV between those cases, r²SCAN+rVV10 had the right sign in 3, and was off by 0.45 eV (55%) on average. One reference was measured in supercritical CO₂, and one is our slope through two measured rates. No barrier of a metal precursor, or on a nitride, was checked. As a rough test of energies, one molecule's ligand exchanges in r²SCAN+rVV10 released this share of a whole cycle's measured heat, which includes the film's condensation: 72% for Al₂O₃. RPBE has no dispersion term, so can put a state that dispersion binds, as it does a large adsorbed molecule, far too high. The methods' agreement is therefore also counted without it. A value “on a cluster” is a hybrid's on the slab, corrected to the named method on a cluster that is cut from it, and so isn't independent of that hybrid's."], "members": [{"member": "α-cristobalite SiO₂(101) with 4.9 single silanols per nm²", "note": "Its own record lists a doubt.", "r²SCAN+rVV10": 1.21, "CCSD(T) on a cluster": 1.13, "HSE06-D3(BJ)": 1.19, "rev-vdW-DF2": 1.09, "RPBE": 0.81, "ωB97M-V": 1.13}, {"member": "β-Si₃N₄(0001) with 6.0 NH₂ and 6.0 NH per nm²", "r²SCAN+rVV10": 1.18, "CCSD(T) on a cluster": 0.99, "HSE06-D3(BJ)": 1.22, "rev-vdW-DF2": 1.09, "RPBE": 0.54, "ωB97M-V": 1.06}], "agreement": {"margin": 0.03, "all methods but CCSD(T) on a cluster and RPBE": {"on_each_member's_sign": {"agree": 2, "disagree": 0}, "on_each_pair's_order": {"agree": 0, "disagree": 0, "too_close_to_tell": 1}}, "all methods": {"on_each_member's_sign": {"agree": 2, "disagree": 0}, "on_each_pair's_order": {"agree": 0, "disagree": 0, "too_close_to_tell": 1}}, "HSE06-D3(BJ) against r²SCAN+rVV10": {"on_each_member's_sign": {"agree": 2, "disagree": 0}, "on_each_pair's_order": {"agree": 0, "disagree": 0, "too_close_to_tell": 1}, "mean_difference": 0.01, "mean_absolute_difference_as_percent_of_the_mean_size": 2.5, "mean_absolute_difference_in_changes_between_members_as_percent_of_their_mean_size": 200.0}, "rev-vdW-DF2 against r²SCAN+rVV10": {"on_each_member's_sign": {"agree": 2, "disagree": 0}, "on_each_pair's_order": {"agree": 0, "disagree": 0, "too_close_to_tell": 1}, "mean_difference": -0.105, "mean_absolute_difference_as_percent_of_the_mean_size": 8.8, "mean_absolute_difference_in_changes_between_members_as_percent_of_their_mean_size": 100.0}, "ωB97M-V against r²SCAN+rVV10": {"on_each_member's_sign": {"agree": 2, "disagree": 0}, "on_each_pair's_order": {"agree": 0, "disagree": 0, "too_close_to_tell": 1}, "mean_difference": -0.1, "mean_absolute_difference_as_percent_of_the_mean_size": 8.4, "mean_absolute_difference_in_changes_between_members_as_percent_of_their_mean_size": 133.3}, "CCSD(T) on a cluster against r²SCAN+rVV10": {"on_each_member's_sign": {"agree": 2, "disagree": 0}, "on_each_pair's_order": {"agree": 0, "disagree": 0, "too_close_to_tell": 1}, "mean_difference": -0.135, "mean_absolute_difference_as_percent_of_the_mean_size": 11.3, "mean_absolute_difference_in_changes_between_members_as_percent_of_their_mean_size": 366.7}, "RPBE against r²SCAN+rVV10": {"on_each_member's_sign": {"agree": 2, "disagree": 0}, "on_each_pair's_order": {"agree": 0, "disagree": 0, "too_close_to_tell": 1}, "mean_difference": -0.52, "mean_absolute_difference_as_percent_of_the_mean_size": 43.5, "mean_absolute_difference_in_changes_between_members_as_percent_of_their_mean_size": 800.0}}}, {"quantity": "the saddle's energy from the gas, in eV"}, {"quantity": "the adsorption energy, in eV", "methods_and_checks": ["Plane-wave PAW DFT on slabs in the DFT code, with no zero-point terms. A learned potential proposed the structures, r²SCAN+rVV10 converged them, and any other method is a single point on those. This sort of step missed our check against measurements. Against 4 measured apparent activation energies, of silanes with silica's OH and of water with Al–CH₃, with zero-point terms added, r²SCAN+rVV10 was off by 0.27 eV on average (31% of their mean size), and too low in 2. On the same structures the error was 0.26 eV (30%) in HSE06-D3(BJ), 0.28 eV (33%) in rev-vdW-DF2, 0.48 eV (56%) in RPBE. Of 5 differences over 0.3 eV between those cases, r²SCAN+rVV10 had the right sign in 3, and was off by 0.45 eV (55%) on average. One reference was measured in supercritical CO₂, and one is our slope through two measured rates. No barrier of a metal precursor, or on a nitride, was checked. As a rough test of energies, one molecule's ligand exchanges in r²SCAN+rVV10 released this share of a whole cycle's measured heat, which includes the film's condensation: 72% for Al₂O₃. RPBE has no dispersion term, so can put a state that dispersion binds, as it does a large adsorbed molecule, far too high. The methods' agreement is therefore also counted without it. A value “on a cluster” is a hybrid's on the slab, corrected to the named method on a cluster that is cut from it, and so isn't independent of that hybrid's."], "members": [{"member": "α-cristobalite SiO₂(101) with 4.9 single silanols per nm²", "note": "Its own record lists a doubt.", "r²SCAN+rVV10": -1.57, "CCSD(T) on a cluster": -1.5, "HSE06-D3(BJ)": -1.59, "rev-vdW-DF2": -1.47, "RPBE": -0.96, "ωB97M-V": -1.52}, {"member": "β-Si₃N₄(0001) with 6.0 NH₂ and 6.0 NH per nm²", "r²SCAN+rVV10": -0.92, "CCSD(T) on a cluster": -0.88, "HSE06-D3(BJ)": -0.91, "rev-vdW-DF2": -0.81, "RPBE": -0.3, "ωB97M-V": -0.89}], "agreement": {"margin": 0.03, "all methods but CCSD(T) on a cluster and RPBE": {"on_each_member's_sign": {"agree": 2, "disagree": 0}, "on_each_pair's_order": {"agree": 1, "disagree": 0}}, "all methods": {"on_each_member's_sign": {"agree": 2, "disagree": 0}, "on_each_pair's_order": {"agree": 1, "disagree": 0}}, "HSE06-D3(BJ) against r²SCAN+rVV10": {"on_each_member's_sign": {"agree": 2, "disagree": 0}, "on_each_pair's_order": {"agree": 1, "disagree": 0}, "mean_difference": -0.005, "mean_absolute_difference_as_percent_of_the_mean_size": 1.2, "mean_absolute_difference_in_changes_between_members_as_percent_of_their_mean_size": 4.6}, "rev-vdW-DF2 against r²SCAN+rVV10": {"on_each_member's_sign": {"agree": 2, "disagree": 0}, "on_each_pair's_order": {"agree": 1, "disagree": 0}, "mean_difference": 0.105, "mean_absolute_difference_as_percent_of_the_mean_size": 8.4, "mean_absolute_difference_in_changes_between_members_as_percent_of_their_mean_size": 1.5}, "ωB97M-V against r²SCAN+rVV10": {"on_each_member's_sign": {"agree": 2, "disagree": 0}, "on_each_pair's_order": {"agree": 1, "disagree": 0}, "mean_difference": 0.04, "mean_absolute_difference_as_percent_of_the_mean_size": 3.2, "mean_absolute_difference_in_changes_between_members_as_percent_of_their_mean_size": 3.1}, "CCSD(T) on a cluster against r²SCAN+rVV10": {"on_each_member's_sign": {"agree": 2, "disagree": 0}, "on_each_pair's_order": {"agree": 1, "disagree": 0}, "mean_difference": 0.055, "mean_absolute_difference_as_percent_of_the_mean_size": 4.4, "mean_absolute_difference_in_changes_between_members_as_percent_of_their_mean_size": 4.6}, "RPBE against r²SCAN+rVV10": {"on_each_member's_sign": {"agree": 2, "disagree": 0}, "on_each_pair's_order": {"agree": 1, "disagree": 0}, "mean_difference": 0.615, "mean_absolute_difference_as_percent_of_the_mean_size": 49.4, "mean_absolute_difference_in_changes_between_members_as_percent_of_their_mean_size": 1.5}}}, {"quantity": "the reaction energy, in eV", "methods_and_checks": ["Plane-wave PAW DFT on slabs in the DFT code, with no zero-point terms. A learned potential proposed the structures, r²SCAN+rVV10 converged them, and any other method is a single point on those. This sort of step missed our check against measurements. Against 4 measured apparent activation energies, of silanes with silica's OH and of water with Al–CH₃, with zero-point terms added, r²SCAN+rVV10 was off by 0.27 eV on average (31% of their mean size), and too low in 2. On the same structures the error was 0.26 eV (30%) in HSE06-D3(BJ), 0.28 eV (33%) in rev-vdW-DF2, 0.48 eV (56%) in RPBE. Of 5 differences over 0.3 eV between those cases, r²SCAN+rVV10 had the right sign in 3, and was off by 0.45 eV (55%) on average. One reference was measured in supercritical CO₂, and one is our slope through two measured rates. No barrier of a metal precursor, or on a nitride, was checked. As a rough test of energies, one molecule's ligand exchanges in r²SCAN+rVV10 released this share of a whole cycle's measured heat, which includes the film's condensation: 72% for Al₂O₃. RPBE has no dispersion term, so can put a state that dispersion binds, as it does a large adsorbed molecule, far too high. The methods' agreement is therefore also counted without it. A value “on a cluster” is a hybrid's on the slab, corrected to the named method on a cluster that is cut from it, and so isn't independent of that hybrid's."], "members": [{"member": "α-cristobalite SiO₂(101) with 4.9 single silanols per nm²", "note": "Its own record lists a doubt. In RPBE another of its products lies lower.", "r²SCAN+rVV10": -0.46, "HSE06-D3(BJ)": -0.48, "rev-vdW-DF2": -0.45, "RPBE": -0.37, "ωB97M-V": -0.48}, {"member": "β-Si₃N₄(0001) with 6.0 NH₂ and 6.0 NH per nm²", "r²SCAN+rVV10": -0.06, "CCSD(T) on a cluster": -0.09, "HSE06-D3(BJ)": -0.03, "rev-vdW-DF2": -0.04, "RPBE": -0.03, "ωB97M-V": -0.1}], "agreement": {"margin": 0.03, "all methods but RPBE and CCSD(T) on a cluster": {"on_each_member's_sign": {"agree": 1, "disagree": 0, "too_close_to_tell": 1}, "on_each_pair's_order": {"agree": 1, "disagree": 0}}, "all methods": {"on_each_member's_sign": {"agree": 1, "disagree": 0, "too_close_to_tell": 1}, "on_each_pair's_order": {"agree": 1, "disagree": 0}}, "HSE06-D3(BJ) against r²SCAN+rVV10": {"on_each_member's_sign": {"agree": 1, "disagree": 0, "too_close_to_tell": 1}, "on_each_pair's_order": {"agree": 1, "disagree": 0}, "mean_difference": 0.005, "mean_absolute_difference_as_percent_of_the_mean_size": 9.6, "mean_absolute_difference_in_changes_between_members_as_percent_of_their_mean_size": 12.5}, "rev-vdW-DF2 against r²SCAN+rVV10": {"on_each_member's_sign": {"agree": 2, "disagree": 0}, "on_each_pair's_order": {"agree": 1, "disagree": 0}, "mean_difference": 0.015, "mean_absolute_difference_as_percent_of_the_mean_size": 5.8, "mean_absolute_difference_in_changes_between_members_as_percent_of_their_mean_size": 2.5}, "ωB97M-V against r²SCAN+rVV10": {"on_each_member's_sign": {"agree": 2, "disagree": 0}, "on_each_pair's_order": {"agree": 1, "disagree": 0}, "mean_difference": -0.03, "mean_absolute_difference_as_percent_of_the_mean_size": 11.5, "mean_absolute_difference_in_changes_between_members_as_percent_of_their_mean_size": 5.0}, "RPBE against r²SCAN+rVV10": {"on_each_member's_sign": {"agree": 1, "disagree": 0, "too_close_to_tell": 1}, "on_each_pair's_order": {"agree": 1, "disagree": 0}, "mean_difference": 0.06, "mean_absolute_difference_as_percent_of_the_mean_size": 23.1, "mean_absolute_difference_in_changes_between_members_as_percent_of_their_mean_size": 15.0}}}]}